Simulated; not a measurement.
{"formula": "Y2Ir3PtSi4", "space_group": "P-4m2", "property": "optical response and colour of a metal", "method": {"name": "r²SCAN", "program": "dft", "known_error": "In our tests on 21 metals, its reflectance near 633 nm missed the measured one by 4 percentage points in the median, but by 19 to 28 in copper, TiN and AuAl₂, and in an earlier test by 38 in VN."}, "notes": ["The spectrum is that of independent particles, without local fields or spin–orbit coupling. The free electrons' damping isn't calculated, but taken as 0.1 eV. The transitions between bands are smeared by 0.1 eV, and their lifetimes, which would smooth peaks and dips, are left out.", "A reflectance is a flat surface's at normal incidence, and the colour is that of its mirror reflection in daylight. They and ε are means over polarisations. The film is free-standing and has that mean ε, and the sunlight is AM1.5G. The sphere is far smaller than the wavelength, and a value for a range is a mean over photon energy.", "The lowest plasmon is taken as the first energy at which ε₁ rises through zero with an ε₂ under 2, or under 5 if that zero is sharp. The strongest peak of energy loss can lie far higher. Over 8 eV ε₁ often grazes zero, so the plasmon can be many eV wide, and another zero could have counted. Its energy hasn't been tested against measurement."], "values": {"unscreened_plasma_energy_of_free_electrons_eV": 4.06, "least_unscreened_plasma_energy_over_polarisations_eV": 2.4, "polarisation_of_plasmon_and_onset": "across c", "lowest_plasmon_eV": 19.36, "interband_onset_eV": null, "reflectance_percent": {"450 nm": 39, "550 nm": 50, "633 nm": 56, "650 nm": 56}, "permittivity_at_633_nm": {"ε1": -4.0, "ε2": 17}, "interband_ε2": {"0.5 eV": 43, "0.75 eV": 45, "1 eV": 45, "1.25 eV": 30, "1.5 eV": 21, "2 eV": 16, "3 eV": 8.8, "5 eV": 9.2}, "plasmonic_quality_−ε1/ε2_at_633_nm": 0.23, "colour_CIELAB": {"L*": 76, "a*": 0, "b*": 11, "C*": 11}, "sunlight_absorbed_by_an_opaque_piece_percent": 43, "daylight_through_a_10_nm_film_percent": 33, "width_of_hyperbolic_range_eV": 0.0, "absorption_of_a_small_sphere_in_water_um2_per_um3": {"400 to 700 nm": 21, "700 to 1350 nm": 5.8}, "mean_interband_ε2_from_800_to_2500_nm": 37}, "structure": {"cell": {"a": 4.085, "c": 9.991}, "sites": [["Y", "2g", 0, 0.5, 0.2582], ["Ir", "1a", 0, 0, 0], ["Ir", "2g", 0, 0.5, 0.6281], ["Pt", "1b", 0.5, 0.5, 0], ["Si", "1c", 0.5, 0.5, 0.5], ["Si", "1d", 0, 0, 0.5], ["Si", "2g", 0, 0.5, 0.8626]], "relaxed_in": "r²SCAN", "starting_structure": "a calculated one from the Alexandria database"}, "ground_state": {"method": "r²SCAN", "program": "dft", "energy_above_hull_meV_per_atom": 51, "magnetic_order": "none"}, "notes_on_the_results": {"notes": ["The free electrons' plasma energy is 4.06 eV (4.7 across c and 2.4 along c). The plasmon is given for light polarised across c, where the crystal conducts best. That polarisation's ε₁ first rises through zero at 2.29 eV, but with an ε₂ of 12 that is too damped to count as a plasmon. The lowest zero that is sharp, or has little loss, is the plasmon at 19.36 eV.", "For light polarised across c, the ε₂ of the transitions between bands is already over 1 at 0.3 eV, the lowest energy that is looked at, so no onset is given. A clear window, in which it stays under 1 just above the plasmon, is looked for only where the plasmon lies under 5 eV.", "At 633 nm, depending on the polarisation, it reflects 53% across c and 61% along c, a contrast of 8 points.", "The absorption of a small sphere of it in water has no strong, clear peak between 0.5 and 5 eV, but rises to 45 μm² per μm³ by 5 eV. The sphere's plasmon needs ε₁ near −3.5 and a small ε₂.", "From 5.73 eV to 6.52 eV, ε₁ is negative for one polarisation and positive for another, and that is the widest of several such stretches. But to count as hyperbolic it has to be larger in size than ε₂ in both, and no such range is 0.05 eV wide. Within that stretch it comes nearest at 6.20 eV, where ε is 2.0 + 7.3i across c and −0.78 + 7.2i along c."]}, "run_times": {"this_property": ["r²SCAN single point with independent-particle optics (10 atoms, 384 k-points, 192-point k-mesh for the optics, 136 bands, k·p interpolation between the k-points): 90 s on 4 vCPUs (AMD EPYC)."]}}